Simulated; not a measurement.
{"formula": "Sr2NiO3F", "space_group": "I4mm", "property": "orbital make-up of the electronic states", "method": {"name": "r²SCAN+U (U = 2.4 eV on Ni), with Löwdin's projections of the states", "program": "our DFT code", "known_error": "In our tests on eleven compounds of Cr to Ni, VASP's U, which acts on other orbitals than our DFT code's, gave the d states 1 to 9 points more of the valence edge, in one made the lowest empty state another band's, and moved the d states' centre up by up to 0.4 eV and the anion's p down by up to 0.6 in the five where those were compared, while another choice of orbitals often changes a share by 10 to 60% of itself."}, "notes": ["Our DFT code projects the states on free atoms' orbitals, made orthogonal by Löwdin's method, and our own script averages over energy, so counts and shares are approximate.", "A shell's centre is the mean energy of the middle 80% of its filled states, over all its element's atoms, and its marks are the means around their 10% and 90% points. Its count includes its share of the bonds, so a formally empty shell has one too.", "What a shell has below the lowest energy that is counted, as in the 2s bands of N, O and F, is left out, so its count can be short.", "Energies are from the Fermi level, and states are counted down to −12 eV. A shell may have gaps between its marks, so its centre is a mean and needn't be a level. Weight in a distant band can pull a mark far out, and the centre too.", "The U lowers the filled states of the shell that it acts on and raises the empty ones, so these figures depend on its size.", "Densities of states are of both spins, and are converged to about 5%, except beside narrow peaks and in dips. Those at the Fermi level are averaged over about 0.1 eV, so beside a steep edge they take in its tail.", "The rest of the states lies in shells that aren't named, such as most elements' outer s, or in no orbital, as between the atoms. Most metals' empty p shells aren't projected on, so their neighbours' counts and shares take in part of that weight.", "The empty d shell of Sr is projected on for the shares, and not for the counts.", "The d shell of Sr is wide enough to take in part of the neighbours' states, so its weight at the Fermi level can be too high.", "The remaining notes are on the crystal's structure and ground state.", "r²SCAN+U can choose the wrong magnetic order, or give one to a crystal that really has none."], "caution": "The crystal's structure or ground state is in some doubt; see the notes after the results.", "values": {"filled_shells": {"Ni 3d": {"electrons_per_atom": 8.1, "centre_eV": -3.39, "lower_mark_eV": -5.3, "upper_mark_eV": -0.8}, "O 2p": {"electrons_per_atom": 5.2, "centre_eV": -2.01, "lower_mark_eV": -4.9, "upper_mark_eV": -0.5}, "F 2p": {"electrons_per_atom": 5.8, "centre_eV": -4.47, "lower_mark_eV": -5.1, "upper_mark_eV": -3.7}}, "states_at_the_fermi_level_per_eV_per_atom": null, "mean_states_per_eV_per_atom_in_ranges_from_the_fermi_level": {"−1.5 to 0 eV": 0.97, "−0.3 to 0 eV": 0.52, "0 to 0.3 eV": 0.074, "0 to 1.5 eV": 0.069}, "shares_at_the_fermi_level_percent": {"O 2p": 75, "Ni 3d": 19, "Sr 4d": 2, "F 2p": 1, "the rest": 3}, "states_at_the_fermi_level_per_eV_per_atom_of_its_element": null}, "structure": {"cell": {"a": 3.774, "c": 13.013}, "sites": [["Sr", "2a", 0, 0, 0], ["Sr", "2a", 0, 0, 0.2741], ["Ni", "2a", 0, 0, 0.6194], ["O", "2a", 0, 0, 0.4674], ["O", "4b", 0, 0.5, 0.1408], ["F", "2a", 0, 0, 0.8106]], "relaxed_in": "r²SCAN+U (U = 2.4 eV on Ni)", "starting_structure": "a calculated one from the Materials Project"}, "ground_state": {"method": "r²SCAN+U", "program": "our DFT code", "energy_above_hull_meV_per_atom": 36, "magnetic_order": "ferromagnetic", "kind_of_order_is_decided_in_this_method": false}, "notes_on_the_results": {"notes": ["No value is given for the states at the Fermi level, since the states vary too steeply with energy there for an average to describe them.", "Within 1.5 eV of the Fermi level the density of states, per eV and atom and averaged over about 0.1 eV, is highest (1.48) at −0.85 eV. It stays above half of that from −1.43 to −0.48 eV. Within 1.5 eV of the Fermi level it is lowest (0.038) at the upper end of that range.", "The remaining notes are on the crystal's structure and ground state.", "The magnetic order is undecided, since the lowest states are too close to rank with confidence.", "The Ni ions lie on a symmetry axis and, by a rough count from the net moment, may have their d level partly filled. Uniform strains that split it led to no clearly lower state, but no run started from a Jahn–Teller distortion that alternates from ion to ion. So r²SCAN+U could have missed a gap that needs such a distortion, or an order of the orbitals or charges.", "The electrons with a U may settle in several states, and this is the lowest that a search found in this cell.", "The crystal comes out as a metal with its U, which suits insulators: a U favours moments, and an order of charges or orbitals that would open a gap can be missed."]}, "run_times": {"this_property": ["Our DFT code, r²SCAN+U single point with density of states, 2 runs (7 atoms, 10×10×10 k-mesh, 18×18×18 k-mesh for the density of states, spin-polarised): 51 to 52 s each on 16 vCPUs (AMD EPYC).", "Of these, the runs added for the analysis of the shells (methods run: r²SCAN+U) used 14 vCPU-minutes.", "Of these, the runs added for the analysis of the Fermi level (methods run: r²SCAN+U) used 14 vCPU-minutes.", "A calculation may also rest on runs that weren't added for it."]}}